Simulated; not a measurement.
{"formula": "Tl2Cu(SeO4)2·6H2O", "space_group": "P2_1/c", "property": "Bader charges", "method": {"name": "r²SCAN+U (U = 3 eV on Cu), with Bader's analysis of the density", "program": "our DFT code", "known_error": "In our tests on over 100 crystals, our DFT code's and VASP's mean charges of an element differed by 0.01 e in the median, and by about 0.3 e at most, in perchlorates, where our DFT code's match a calculation with all the electrons."}, "notes": ["Sites are numbered by element in the order of the structure's list, and are given only where an element's atoms differ by 0.05 e or more.", "A Bader charge is not an oxidation state: in a salt it's usually smaller, and in an alloy it also counts how the atoms share the space.", "Our own script averages the atoms' charges, and gives any maximum of the density on a bond between two like atoms of a non-metal or metalloid to those atoms.", "The values leave out spin–orbit coupling.", "The remaining notes are on the crystal's structure and ground state.", "In our tests on ten oxides and oxychlorides of divalent Cu, the gap in r²SCAN with a U missed measured ones by 0.4 eV on average, and was from 1.0 too narrow to 0.4 too wide.", "r²SCAN+U can choose the wrong magnetic order, or give one to a crystal that really has none.", "Where Cu is beyond divalent, the gap and the moments can be false: r²SCAN with a U gave both to LaCuO₃, whose films are paramagnetic metals (Wang et al., arXiv:2504.07369, 2025)."], "caution": "The crystal's structure or ground state is in some doubt; see the notes after the results.", "structure": {"cell": {"a": 6.305, "b": 12.478, "c": 9.34, "beta": 104.55}, "sites": [["Tl", "4e", 0.3459, 0.1509, 0.6286], ["Cu", "2a", 0, 0, 0], ["H", "4e", 0.0098, 0.1899, 0.8362], ["H", "4e", 0.0708, 0.6005, 0.7821], ["H", "4e", 0.0891, 0.1216, 0.2329], ["H", "4e", 0.3141, 0.6362, 0.5324], ["H", "4e", 0.3112, 0.0865, 0.1944], ["H", "4e", 0.3255, 0.5557, 0.404], ["Se", "4e", 0.2713, 0.6363, 0.1044], ["O", "4e", 0.0307, 0.6714, 0.1304], ["O", "4e", 0.0376, 0.1158, 0.8113], ["O", "4e", 0.1579, 0.1077, 0.1512], ["O", "4e", 0.2415, 0.5656, 0.9524], ["O", "4e", 0.2838, 0.5614, 0.4988], ["O", "4e", 0.4058, 0.5612, 0.2443], ["O", "4e", 0.4186, 0.7445, 0.0972]], "relaxed_in": "r²SCAN+U (U = 3 eV on Cu)", "starting_structure": "a calculated one from the Materials Project"}, "values": {"mean_charges_e": {"Tl": 0.85, "Cu": 1.35, "H": 0.64, "Se": 2.94, "O": -1.19}, "charges_of_unlike_sites_e": {"O1": -1.15, "O2": -1.26, "O3": -1.24, "O4": -1.13, "O5": -1.24, "O6": -1.15, "O7": -1.15}, "mean_basin_volumes_Å3": {"Tl": 31.1, "Cu": 9.3, "H": 1.7, "Se": 8.7, "O": 17.4}}, "ground_state": {"method": "r²SCAN+U", "program": "our DFT code", "energy_above_hull_meV_per_atom": 0, "magnetic_order": "ferromagnetic", "kind_of_order_is_decided_in_this_method": false}, "notes_on_the_results": {"notes": ["The remaining notes are on the crystal's structure and ground state.", "The magnetic order is undecided, since the lowest states are too close to rank with confidence."]}, "run_times": {"this_property": ["Our DFT code, r²SCAN+U single point with Bader charges (62 atoms, 72 k-points, spin-polarised): 4.2 min on 16 vCPUs (Intel Xeon)."]}}